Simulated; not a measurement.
{"formula": "NiTeO2", "space_group": "P1", "property": "magnetic ordering temperature, exchange couplings and magnons", "method": {"name": "r²SCAN+U (U = 2.4 eV on Ni) fit to collinear orders' energies, with a classical Monte Carlo", "program": "The DFT code and UppASD 6.0.2", "known_error": "On oxides and fluorides with a U it was mostly too low, and came within a quarter of the measured ordering temperature for 7 of 9 in our first test but only 1 of 11 in a second, where it gave 0.1 to 2 times the measured one, and it was far too high for a ferromagnetic iodide."}, "notes": ["The couplings are from the energies of collinear orders, with the relaxed crystal held. 29 runs were made, in cells of up to 32 atoms. The k-meshes have 20 to 80 points.", "The magnons are from linear spin-wave theory without anisotropy.", "The Curie–Weiss temperature is much rougher than an ordering temperature, and can have the wrong sign where couplings compete.", "A coupling's neighbours are the number of such pairs that an atom of its first site has, on average.", "With the same couplings, quantum spins S would have mean-field and Curie–Weiss temperatures (S + 1)/S times as large as these classical ones.", "With a U the couplings and magnons may still be too strong. Classical spins order too low, which can hide that in the temperature.", "An element's sites are numbered as they come in the structure.", "The values leave out spin–orbit coupling.", "The remaining notes are on the crystal's structure and ground state.", "In our tests on oxides of divalent Mn or Ni, the gap in r²SCAN with a U was mostly too narrow, by up to 1.8 eV.", "r²SCAN+U can choose the wrong magnetic order, or give one to a crystal that really has none."], "caution": "Some of these results are doubtful; see the notes after them.", "structure": {"cell": {"a": 4.835, "b": 5.254, "c": 5.589, "alpha": 71.31, "beta": 82.61, "gamma": 83.16}, "sites": [["Ni", "1a", 0, 0, 0], ["Ni", "1a", 0.0991, 0.7383, 0.5515], ["Te", "1a", 0.3073, 0.4176, 0.0974], ["Te", "1a", 0.6526, 0.0532, 0.652], ["O", "1a", 0.0189, 0.6035, 0.2592], ["O", "1a", 0.089, 0.3988, 0.8409], ["O", "1a", 0.1999, 0.0575, 0.2625], ["O", "1a", 0.3121, 0.8461, 0.7969]], "relaxed_in": "r²SCAN+U (U = 2.4 eV on Ni)", "starting_structure": "a calculated one from the Alexandria database"}, "values": {"neel_temperature_K": 63, "mean_field_temperature_K": 98, "curie_weiss_temperature_K": -99, "model_keeps_the_order": true, "magnon_bandwidth_meV": 36, "fastest_magnon_speed_km_per_s": 9.8, "slowest_magnon_speed_km_per_s": 5.7, "mean_spins_with_what_they_induce_μB": {"Ni1": 2.0, "Ni2": 2.0}, "chief_couplings": [{"pair": "Ni1–Ni2", "distance_Å": 3.02, "neighbours": 1, "spins": "parallel", "J_meV": 0.7}, {"pair": "Ni1–Ni2", "distance_Å": 3.19, "neighbours": 1, "spins": "opposed", "J_meV": -6.7}, {"pair": "Ni1–Ni2", "distance_Å": 3.93, "neighbours": 1, "spins": "opposed", "J_meV": -8.8}, {"pair": "Ni1–Ni2", "distance_Å": 5.79, "neighbours": 1, "spins": "opposed", "J_meV": -4.8}, {"pair": "Ni1–Ni2", "distance_Å": 5.79, "neighbours": 1, "spins": "opposed", "J_meV": -2.3}, {"pair": "Ni1–Ni1", "distance_Å": 4.84, "neighbours": 2, "spins": "parallel", "J_meV": 2.1}, {"pair": "Ni1–Ni1", "distance_Å": 5.25, "neighbours": 2, "spins": "parallel", "J_meV": -1.5}, {"pair": "Ni1–Ni1", "distance_Å": 6.33, "neighbours": 2, "spins": "opposed", "J_meV": -2.7}, {"pair": "Ni2–Ni2", "distance_Å": 4.84, "neighbours": 2, "spins": "parallel", "J_meV": -1.5}]}, "ground_state": {"method": "r²SCAN+U", "program": "dft", "energy_above_hull_meV_per_atom": 215, "magnetic_order": "antiferromagnetic"}, "notes_on_the_results": {"notes": ["They are fitted to E = −Σ J e·e over pairs of unit vectors, so a positive J favours parallel spins. There are 16 couplings, out to 6.3 Å, which take in those of longer bonds. Of the couplings, 7 are too small to tell from none, and taken as none. The fit has no separate term for 2 bonds within that reach, the shortest at 6.33 Å, so their couplings are either missing or taken in by others. The fit misses the energies by 0.56 meV per spin, where those energies span 26 meV per spin. So large a misfit could hide weak couplings that matter, so the results are rough.", "All of one atom's couplings add up to: Ni1 +29.7, Ni2 +20.2 meV. In such a sum each counts as positive where it favours this order. In the model, parallel spins lie 25 meV per spin above this order, with the structure held.", "In the model this order is stable against every small turn, so no spiral, canting or other order lies lower."]}, "run_times": {"this_property": ["r²SCAN+U single point, 27 runs (spin-polarised): from 11 s (16 atoms, 40 k-points) to 70 s (32 atoms, 20 k-points) on 16 vCPUs, summing to 11 min.", "r²SCAN+U single point, 2 runs (8 atoms, 80 k-points, spin-polarised): 38 s each on 4 vCPUs (Intel Xeon).", "UppASD, classical Heisenberg Monte Carlo temperature scan with the model's ground state and spin waves (4 spins and 18 couplings per cell, supercells of some thousands of spins): 14 s on 16 vCPUs (Intel Xeon).", "Together these used 3.1 vCPU-hours."]}}